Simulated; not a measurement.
{"formula": "CsCuC2", "space_group": "P4_2/mmc", "property": "band gap", "method": {"name": "HSE06, without phonons or spin–orbit coupling, but for the values that name the coupling", "program": "our DFT code", "known_error": "In our tests on 80 compounds of Cu or Ag, HSE06 missed the measured gap by 0.35 eV on average, and was usually too narrow."}, "structure": {"cell": {"a": 4.906, "c": 9.311}, "sites": [["Cs", "2e", 0, 0, 0.25], ["Cu", "2b", 0.5, 0.5, 0], ["C", "4k", 0.1271, 0.5, 0.5]], "relaxed_in": "r²SCAN", "starting_structure": "a calculated one from the Materials Cloud three-dimensional crystals database, as copied in the data set Massive Atomic Diversity"}, "values": {"band_gap_eV": 2.82, "gap_type": "direct", "valence_top_at": "M", "conduction_bottom_at": "M", "least_direct_gap_eV": 2.82, "band_gap_with_spin_orbit_eV": 2.81}, "ground_state": {"method": "r²SCAN", "program": "our DFT code", "energy_above_hull_meV_per_atom": 265, "band_gap_eV": 1.81, "magnetic_order": "none"}, "repeats": [{"of": "relaxation and ground state", "report": ["VASP relaxed CsCuC₂ again in r²SCAN, from our DFT code's structure but with its own starting spins, with VASP's own PAW files and energies of the elements. Our DFT code's values are in brackets.", "It has space group P4_2/mmc, with a = 4.908 Å (4.906 Å), c = 9.292 Å (9.311 Å).", "Formation energy: 0.223 eV per atom (0.220).", "Volume: 27.98 Å³ per atom (28.01).", "Gap in HSE06: 2.82 eV (2.82).", "Gap in r²SCAN: 1.83 eV (1.81).", "For the gap, VASP ran HSE06 on a coarse k-mesh. Its gap is corrected by the change in our DFT code's from that mesh to the ground state's, which is under 0.01 eV."], "run_times": {"this_calculation": ["The learned potential PET-OMat, finite-difference Hessian to precondition DFT's relaxation (8 atoms): 11 s on 4 vCPUs (AMD EPYC).", "Our DFT code, HSE06 single point with band energies (8 atoms, 18 k-points, bands at 1 k-point): 7 s on 16 vCPUs (AMD EPYC)."]}}, {"of": "a study of the band edges with spin–orbit coupling", "report": ["VASP calculated the crystal again in r²SCAN with spin–orbit coupling, self-consistently and with no atom moved. VASP's levels were taken at the k-points of our DFT code's edges. The bands without the coupling are our DFT code's.", "Band gap with the coupling: 1.81 eV, direct, at M.", "Without the coupling, neither edge is a threefold level that lies clear of the other bands, so no split-off energy is given.", "The crystal has an inversion, which with time reversal keeps every level twofold, so no band's spins are split."]}], "notes_on_the_results": {"notes": ["The gap with spin–orbit coupling is HSE06's, less the 0.01 eV that the coupling takes from the gap in r²SCAN on this structure."]}, "run_times": {"this_property": ["Our DFT code, HSE06 single point with band energies (8 atoms, 75 k-points, bands at 5 k-points): 11 s on 16 vCPUs (AMD EPYC).", "Our DFT code, r²SCAN+SOC single point with band energies (8 atoms, 75 k-points, with a search for the band edges over many further k-points): 8 s on 16 vCPUs (AMD EPYC).", "Together these used 5.1 vCPU-minutes.", "Of these, the runs added for a study of the band edges with spin–orbit coupling (methods run: r²SCAN+SOC) used 2.1 vCPU-minutes.", "A calculation may also rest on runs that weren't added for it."]}}